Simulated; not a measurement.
{"formula": "Sc5GaAl4", "space_group": "P4/mmm", "property": "orbital make-up of the electronic states", "method": {"name": "r²SCAN, with Löwdin's projections of the states", "program": "our DFT code", "known_error": "In our tests on 61 crystals, our DFT code and VASP agreed within 0.05 eV on a centre and 1 point on a share nine times in ten, but another choice of orbitals often changes a share by 10 to 60% of itself, and typically moves a centre by 0.1 eV, or by 0.3 for an early metal's d and 0.7 for a metal's p."}, "notes": ["Our DFT code projects the states on free atoms' orbitals, made orthogonal by Löwdin's method, and our own script averages over energy, so counts and shares are approximate.", "A shell's centre is the mean energy of the middle 80% of its filled states, over all its element's atoms, and its marks are the means around their 10% and 90% points. Its count includes its share of the bonds, so a formally empty shell has one too.", "Energies are from the Fermi level, and states are counted down to −17 eV. A shell may have gaps between its marks, so its centre is a mean and needn't be a level. Weight in a distant band can pull a mark far out, and the centre too.", "Densities of states are of both spins, and are converged to about 5%, except beside narrow peaks and in dips. Those at the Fermi level are averaged over about 0.1 eV, so beside a steep edge they take in its tail.", "The rest of the states lies in shells that aren't named, such as most elements' outer s, or in no orbital, as between the atoms. Most metals' empty p shells aren't projected on, so their neighbours' counts and shares take in part of that weight.", "The d shell of Sc is wide enough to take in part of the neighbours' states, so its weight in the filled states and at the Fermi level can be too high."], "values": {"filled_shells": {"Sc 3d": {"electrons_per_atom": 2.0, "centre_eV": -1.94, "lower_mark_eV": -5.1, "upper_mark_eV": -0.4}, "Ga 4s": {"electrons_per_atom": 1.2, "centre_eV": -6.85, "lower_mark_eV": -8.6, "upper_mark_eV": -4.0}, "Ga 4p": {"electrons_per_atom": 2.4, "centre_eV": -2.76, "lower_mark_eV": -6.2, "upper_mark_eV": -1.0}, "Al 3p": {"electrons_per_atom": 2.4, "centre_eV": -2.78, "lower_mark_eV": -6.0, "upper_mark_eV": -1.1}}, "states_at_the_fermi_level_per_eV_per_atom": 0.4, "mean_states_per_eV_per_atom_in_ranges_from_the_fermi_level": {"−1.5 to 0 eV": 0.46, "−0.3 to 0 eV": 0.35, "0 to 0.3 eV": 0.45, "0 to 1.5 eV": 1.1}, "shares_at_the_fermi_level_percent": {"Sc 3d": 73, "Al 3p": 11, "Ga 4p": 3, "Ga 4s": 1, "the rest": 12}, "states_at_the_fermi_level_per_eV_per_atom_of_its_element": {"Sc 3d": 0.58, "Ga 4s": 0.04, "Ga 4p": 0.12, "Al 3p": 0.11}}, "structure": {"cell": {"a": 3.362, "c": 16.851}, "sites": [["Sc", "1a", 0, 0, 0], ["Sc", "2g", 0, 0, 0.2005], ["Sc", "2g", 0, 0, 0.4024], ["Ga", "1d", 0.5, 0.5, 0.5], ["Al", "2h", 0.5, 0.5, 0.1003], ["Al", "2h", 0.5, 0.5, 0.3006]], "relaxed_in": "r²SCAN", "starting_structure": "a calculated one from the Alexandria database"}, "ground_state": {"method": "r²SCAN", "program": "our DFT code", "energy_above_hull_meV_per_atom": 26, "magnetic_order": "none"}, "notes_on_the_results": {"notes": ["Within 1.5 eV of the Fermi level the density of states, per eV and atom and averaged over about 0.1 eV, is highest (1.51) at +1.05 eV. Within 1.5 eV of the Fermi level it is lowest (0.34) at −0.15 eV."]}, "run_times": {"this_property": ["Our DFT code, r²SCAN single point with density of states (10 atoms, 363 k-points, 1,600-point k-mesh for the density of states): 16 s on 16 vCPUs (AMD EPYC)."]}}